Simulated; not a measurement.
{"reaction": "Hf(vinyl)(OMe)3 → HfH(OMe)3 + C2H2", "what": "β-Hydride elimination from vinyl in trimethoxo(vinyl)hafnium, in the gas", "ligands": {"vinyl": "vinyl", "OMe": "methoxo"}, "about": "Each species is calculated as one uncharged molecule in vacuum, in its lowest form found, whatever its form in a real solid, liquid or vapour. Molecules are chosen to fill series, and some have never been made.", "series": ["β-Hydride elimination from vinyl in M(vinyl)(OMe)3, in the gas", "β-Hydride elimination from X in Hf(OMe)3X, in the gas", "β-Hydride elimination from vinyl in Hf(vinyl)Z3, in the gas"], "method": {"program": "The DFT code, in Gaussian basis sets, with all electrons and scalar relativity (X2C).", "structures": "Shapes, conformers and spins were searched with the learned potential OrbMol-v2. The lowest few of each spin were then relaxed in PBE0-D3(BJ), which also gave the harmonic vibrations. That used x2c-TZVPPall on C and H, and the energies' basis on other atoms.", "energies": "Single points on those structures, each with a search for lower electronic states, in x2c-TZVPPall (quadruple zeta from K on) with added diffuse functions, and with no counterpoise correction. Open shells are unrestricted, and so is a singlet where that lowers it. Each species has the spin that is lowest in ωB97M-V, which is the main method. ωB97M(2) is a double hybrid.", "CCSD(T)": "On restricted Hartree–Fock orbitals, in x2c-TZVPPall, plus MP2's change on going to x2c-QZVPPall with added diffuse functions. Hf to Hg instead have cc-pwCVTZ-PP and cc-pwCVQZ-PP, with core potentials. The valence is correlated, with any shells just under it, and the rest is frozen. It isn't extrapolated to a complete basis.", "thermal_terms": "An ideal gas at 1 bar, of rigid rotors with PBE0-D3(BJ)'s unscaled harmonic vibrations. The entropy of modes under about 100 cm⁻¹ is damped by Grimme's formula. Only one conformer counts, so entropies and free energies of floppy molecules are rough. All the methods share these terms, and the spin–orbit shift.", "charges_and_bond_orders": "Intrinsic charges and spin populations come from the DFT code's own form of intrinsic atomic orbitals, and bond orders are Wiberg–Mayer indices in similar orbitals.", "spin_orbit_coupling": "Its shift is that of self-consistent two-component PBE0, in a triple-zeta basis with spin–orbit core potentials on heavy atoms. A light degenerate radical has its first-order lowering instead, and a free F, Cl or Br atom has its hydride's shift plus that lowering (an atom's from the DFT code's built-in PBE atom)."}, "check_against_measurements": "This kind of step is unchecked, as the check had no such case. On 16 measured enthalpies of reductive elimination (of H2, CH4, SiH4 or a halogen, mostly from groups 13 and 14), ωB97M-V is off by a mean of 11 kJ/mol (3.7%), and passes the marks that were set beforehand.", "check_of_the_search": "Of 139 random reactions that were searched again, with 2.5 times the effort and other random starts, 0 of 263 species and 2 of 32 saddles came out over 4 kJ/mol lower. The largest fall in a barrier was 41 kJ/mol (13%). The reaction enthalpies moved by a mean of 0.1 kJ/mol (0.04%). That leaves out 1 whose repeat hadn't ended.", "products_less_reactants": {"enthalpy_at_298_K_kJ_per_mol": {"ωB97M-V": 175.3, "PBE0-D3(BJ)": 196.0, "r²SCAN-D4": 189.6, "ωB97M(2)": 173.7, "CCSD(T)": 172.6}, "agreement": "The 5 values agree on its sign. They span 23 kJ/mol, or 13% of ωB97M-V's.", "its_parts_kJ_per_mol": {"ωB97M-V electronic energy": 193.4, "spin–orbit shift": 0.0, "PBE0-D3(BJ) zero-point energy": -19.6, "heating to 298 K": 1.5}, "PBE0-D3(BJ)_entropy_at_298_K_J_per_mol_K": 133, "ωB97M-V_Gibbs_energy_at_1_bar_kJ_per_mol": {"298 K": 136, "500 K": 106, "700 K": 76}, "D3(BJ)_dispersion's_part_of_PBE0's_value_kJ_per_mol": 8.7}, "barrier": {"path": "One step, in the reactant's spin, in which a hydrogen moves from the ligand's β carbon to the centre, through a four-membered ring. No other mechanism was searched, and one may be faster.", "search": "It's the lowest found in 40 tries with the learned potential OrbMol-v2, refined in PBE0-D3(BJ). Only the potential's own saddle, which lies close by, was followed downhill to both sides.", "check_against_measurements": "This reaction counts as unchecked, as the check had too few cases like it. A check on 9 measured activation energies (of β-hydride elimination from alkyls of B, Al and Ga, and of the decay of SiH4, Si2H6 and GeH4) missed its marks, as only 5 gave a saddle in PBE0. With ωB97M-V added for such saddles, 9 of the same cases give one, and ωB97M-V is off by a mean of 10 kJ/mol (6.3%), and most on Si2H6, whose saddle lies under its products. Its changes between like molecules are 83% off, and too few are clear for a verdict.", "from_the_separate_reactants_to_the_saddle_without_tunnelling": {"enthalpy_at_298_K_kJ_per_mol": {"ωB97M-V": 201.3, "PBE0-D3(BJ)": 208.8, "r²SCAN-D4": 199.3, "ωB97M(2)": 201.3, "CCSD(T)": 203.9}, "agreement": "The 5 values agree on its sign. They span 10 kJ/mol, or 5% of ωB97M-V's.", "its_parts_kJ_per_mol": {"ωB97M-V electronic energy": 219.6, "spin–orbit shift": 0.2, "PBE0-D3(BJ) zero-point energy": -18.2, "heating to 298 K": -0.3}, "PBE0-D3(BJ)_entropy_at_298_K_J_per_mol_K": -3, "ωB97M-V_Gibbs_energy_at_1_bar_kJ_per_mol": {"298 K": 202, "500 K": 202, "700 K": 201}, "D3(BJ)_dispersion's_part_of_PBE0's_value_kJ_per_mol": -1.8}, "saddle_in_PBE0-D3(BJ)": {"imaginary_wavenumber_cm⁻¹": 394, "breaking": [{"bond": "C–H", "length_Å": 1.869, "order": 0.21}, {"bond": "Hf–C", "length_Å": 2.49, "order": 0.28}], "forming": [{"bond": "Hf–H", "length_Å": 1.892, "order": 0.55}], "moving_hydrogen's_intrinsic_charge_e": -0.28, "centre's_intrinsic_charge_e": 1.44, "atoms_Å": "Hf 0.000 0.000 0.000; C -1.354 -0.286 2.232; C -0.436 0.504 2.399; H -2.206 -0.893 2.439; H -1.509 -1.016 0.519; H 0.273 1.203 2.782; C -0.587 -1.475 -2.855; O -0.161 -0.751 -1.756; H -0.867 -0.806 -3.676; H 0.209 -2.137 -3.216; H -1.456 -2.093 -2.607; C 3.067 -0.961 0.640; O 1.738 -0.579 0.583; H 3.729 -0.088 0.623; H 3.330 -1.601 -0.209; H 3.269 -1.519 1.561; C -0.204 3.183 -0.776; O -0.218 1.888 -0.290; H 0.789 3.634 -0.671; H -0.476 3.208 -1.837; H -0.917 3.808 -0.228"}}, "rates": {"method": "Transition-state theory for this one path, with no tunnelling or recrossing. It's capped where the step or its reverse would outrun the collisions of hard spheres 5 Å across. It's the forward rate alone, in the high-pressure limit, so a small molecule at a reactor's pressure can be far slower, and a surface far faster. The rates aren't checked against measurements, and an error of 10 kJ/mol changes one 8-fold at 300 °C. The methods share their entropies, whose error can be tenfold too, and isn't in the spread.", "200 °C": {"log10_of_the_rate_per_s": {"ωB97M-V": -9.3, "PBE0-D3(BJ)": -10.1, "r²SCAN-D4": -9.1, "ωB97M(2)": -9.3, "CCSD(T)": -9.6}, "spread_across_methods_in_powers_of_ten": 1.1, "in_ωB97M-V": {"set_by": "the saddle", "ΔH_kJ_per_mol": 202, "log10_of_the_prefactor_of_exp(−ΔH/RT)_per_s": 13.0}}, "300 °C": {"log10_of_the_rate_per_s": {"ωB97M-V": -5.3, "PBE0-D3(BJ)": -6.0, "r²SCAN-D4": -5.1, "ωB97M(2)": -5.3, "CCSD(T)": -5.6}, "spread_across_methods_in_powers_of_ten": 0.9, "in_ωB97M-V": {"set_by": "the saddle", "ΔH_kJ_per_mol": 203, "log10_of_the_prefactor_of_exp(−ΔH/RT)_per_s": 13.1}}, "400 °C": {"log10_of_the_rate_per_s": {"ωB97M-V": -2.5, "PBE0-D3(BJ)": -3.1, "r²SCAN-D4": -2.3, "ωB97M(2)": -2.5, "CCSD(T)": -2.7}, "spread_across_methods_in_powers_of_ten": 0.7, "in_ωB97M-V": {"set_by": "the saddle", "ΔH_kJ_per_mol": 203, "log10_of_the_prefactor_of_exp(−ΔH/RT)_per_s": 13.3}}}, "species": [{"species": "Hf(vinyl)(OMe)3", "name": "trimethoxo(vinyl)hafnium", "formula": "C5H12HfO3", "spin": "singlet", "starts_relaxed": {"by the learned potential": 40, "by DFT, until clearly higher": 1}, "in_PBE0-D3(BJ)": {"bonds_to_the_centre": [{"ligand": "vinyl", "count": 1, "distances_Å": {"Hf–C": 2.218}, "bond_order": 0.79, "relaxed_force_constant_N_per_m": 199, "ligand's_intrinsic_charge_e": -0.42}, {"ligand": "OMe", "count": 3, "distances_Å": {"Hf–O": 1.909}, "bond_order": 1.01, "relaxed_force_constant_N_per_m": 409, "ligand's_intrinsic_charge_e": -0.37}], "angles_degrees": {"C–Hf–O": [105, 106], "O–Hf–O": [112, 113]}, "centre's_charge_e": {"intrinsic": 1.52, "Bader": 2.58}, "dipole_moment_D": 1.9, "highest_filled_level_eV": -7.19, "orbital_gap_eV": 6.84, "zero_point_energy_kJ_per_mol": 433.3, "entropy_at_298_K_J_per_mol_K": 536, "strongest_harmonic_infrared_bands_[cm⁻¹,km/mol]": [[502, 169], [1224, 1319], [1266, 134], [3009, 355], [3076, 242]], "atoms_Å": "Hf 0.000 0.000 0.000; C -2.255 -1.192 1.828; C -1.212 -0.355 1.823; H -2.864 -1.379 2.711; H -2.558 -1.739 0.937; H -1.005 0.138 2.777; C -1.277 -1.876 -2.386; O -0.785 -1.110 -1.340; H -1.620 -1.241 -3.208; H -0.506 -2.551 -2.771; H -2.123 -2.482 -2.048; C 3.118 -0.833 0.647; O 1.790 -0.493 0.441; H 3.762 0.051 0.585; H 3.457 -1.557 -0.102; H 3.248 -1.281 1.637; C -0.205 3.193 -0.772; O -0.147 1.862 -0.387; H 0.794 3.642 -0.771; H -0.624 3.290 -1.779; H -0.836 3.762 -0.083"}}, {"species": "HfH(OMe)3", "name": "hydridotrimethoxohafnium", "formula": "C3H10HfO3", "spin": "singlet", "starts_relaxed": {"by the learned potential": 32, "by DFT, until clearly higher": 1}, "in_PBE0-D3(BJ)": {"bonds_to_the_centre": [{"ligand": "H", "count": 1, "distances_Å": {"Hf–H": 1.851}, "bond_order": 0.82, "relaxed_force_constant_N_per_m": 164, "ligand's_intrinsic_charge_e": -0.36}, {"ligand": "OMe", "count": 3, "distances_Å": {"Hf–O": 1.904}, "bond_order": 1.02, "relaxed_force_constant_N_per_m": 418, "ligand's_intrinsic_charge_e": -0.36}], "angles_degrees": {"H–Hf–O": [105], "O–Hf–O": [113]}, "centre's_charge_e": {"intrinsic": 1.45, "Bader": 2.54}, "dipole_moment_D": 2.69, "highest_filled_level_eV": -7.58, "orbital_gap_eV": 7.27, "zero_point_energy_kJ_per_mol": 342.3, "entropy_at_298_K_J_per_mol_K": 470, "strongest_harmonic_infrared_bands_[cm⁻¹,km/mol]": [[576, 304], [1221, 1328], [1696, 309], [3013, 320], [3082, 204]], "atoms_Å": "Hf 0.000 0.000 0.000; H -0.645 -1.471 -0.921; C 1.922 -1.091 2.434; O 1.100 -0.710 1.383; H 2.919 -0.651 2.329; H 1.503 -0.771 3.393; H 2.029 -2.180 2.454; C -2.576 1.659 1.191; O -1.543 0.902 0.658; H -2.684 2.606 0.652; H -2.390 1.884 2.247; H -3.521 1.114 1.119; C 1.710 1.853 -2.109; O 0.972 1.016 -1.285; H 2.730 1.973 -1.730; H 1.768 1.435 -3.118; H 1.248 2.843 -2.174"}}, {"species": "C2H2", "name": "acetylene", "formula": "C2H2", "smiles": "C#C", "spin": "singlet"}], "run_times": ["search over shapes, conformers and spins, with the learned potential OrbMol-v2, 3 runs (4 to 21 atoms): 14 to 229 s each on 4 vCPUs (AMD EPYC).", "PBE0-D3(BJ) relaxations and vibrations, in the DFT code, 2 runs (17 to 21 atoms): 128 to 437 s each on 8 vCPUs (AMD EPYC).", "single points in four functionals, with PBE0's charges and bond orders, in the DFT code, 3 runs (17 to 21 atoms): 82 to 254 s each on 8 vCPUs (AMD EPYC).", "PBE0-D3(BJ) relaxations and vibrations, in the DFT code (4 atoms): 8 s on 4 vCPUs (AMD EPYC).", "single points in four functionals, with PBE0's charges and bond orders, in the DFT code (4 atoms): 18 s on 4 vCPUs (AMD EPYC).", "PBE0 single points without and with spin–orbit coupling, in the DFT code, 3 runs (17 to 21 atoms): 7 to 21 s each on 8 vCPUs (AMD EPYC).", "CCSD(T) in a triple-zeta basis, and MP2 in a quadruple-zeta one, in the DFT code, 2 runs (21 atoms): 609 to 692 s each on 32 vCPUs (AMD EPYC).", "CCSD(T) in a triple-zeta basis, and MP2 in a quadruple-zeta one, in the DFT code (17 atoms): 307 s on 16 vCPUs (AMD EPYC).", "PBE0 single points without and with spin–orbit coupling, in the DFT code (4 atoms): 5 s on 4 vCPUs (AMD EPYC).", "CCSD(T) in a triple-zeta basis, and MP2 in a quadruple-zeta one, in the DFT code (4 atoms): 8 s on 4 vCPUs (AMD EPYC).", "search for the saddle point, with the learned potential OrbMol-v2 (21 atoms): 669 s on 4 vCPUs (AMD EPYC).", "PBE0-D3(BJ) saddle search and vibrations, in the DFT code (21 atoms): 263 s on 8 vCPUs (AMD EPYC)."]}